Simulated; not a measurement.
{"formula": "K2Mg5Pb3", "space_group": "I4/mmm", "property": "electric field gradients and quadrupole couplings", "method": {"name": "r²SCAN", "program": "dft", "known_error": "In our tests on 74 crystals, 83 quadrupole couplings of various elements lay typically 10% from the measured ones, and within 25% four times in five, though small ones can be far off."}, "notes": ["The gradients are for atoms at rest. Vzz is the tensor's principal value of largest size. A coupling is the size of eQVzz/h, for the isotope's tabulated quadrupole moment Q (Stone, IAEA, INDC(NDS)-0833, 2021). A site's number counts its element's sites in the structure's order.", "Spin–orbit coupling is left out, which can move the gradients at and beside Pb. In our tests it moved some heavy elements' by next to nothing, and Bi's in Bi₂Se₃ by over half.", "We haven't compared a gradient at Pb1 and Pb2 with measurement, so the known error doesn't cover it."], "caution": "Some of these results are doubtful; see the notes after them.", "values": {"sites": {"K": {"Vzz_1e21_V_per_m2": 0.24, "asymmetry": 0.0, "isotope": "39K", "quadrupole_coupling_size_MHz": 0.345, "highest_NQR_line_MHz": 0.172}, "Mg1": {"Vzz_1e21_V_per_m2": -0.8, "asymmetry": 0.0, "Vzz_axis": "along c (towards a neighbouring Pb)", "isotope": "25Mg", "quadrupole_coupling_size_MHz": 3.84, "highest_NQR_line_MHz": 1.15}, "Mg2": {"Vzz_1e21_V_per_m2": -1.44, "asymmetry": 0.68, "Vzz_axis": "at right angles to c", "isotope": "25Mg", "quadrupole_coupling_size_MHz": 6.93, "highest_NQR_line_MHz": 1.93}, "Pb1": {"Vzz_1e21_V_per_m2": -28.7, "asymmetry": 0.0}, "Pb2": {"Vzz_1e21_V_per_m2": 25.1, "asymmetry": 0.0}}}, "structure": {"cell": {"a": 4.996, "c": 23.908}, "sites": [["K", "4e", 0, 0, 0.3021], ["Mg", "2a", 0, 0, 0], ["Mg", "8g", 0, 0.5, 0.0797], ["Pb", "2b", 0, 0, 0.5], ["Pb", "4e", 0, 0, 0.1439]], "relaxed_in": "r²SCAN", "starting_structure": "a calculated one, made by putting other elements into a structure from the Materials Project or the Crystallography Open Database and relaxing it with the learned potential PET-OMat"}, "ground_state": {"method": "r²SCAN", "program": "dft", "energy_above_hull_meV_per_atom": 0, "magnetic_order": "none"}, "notes_on_the_results": {"notes": ["At K, Pb1 and Pb2, a coarser mesh of k-points may change the gradient by up to a quarter, or by 0.04 × 10²¹ V/m² where it is small.", "The remaining notes are on the crystal's structure and ground state.", "Spin–orbit coupling takes the ground state's density of states at the Fermi level from 0.34 to 0.17 per eV per atom."]}, "run_times": {"this_property": ["r²SCAN single point with electric field gradients, 2 runs (10 atoms): 10 s (675 k-points) and 22 s (1,600 k-points) on 16 vCPUs (Intel Xeon)."]}}